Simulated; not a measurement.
{"formula": "Y3Ni2", "space_group": "Cmmm", "property": "magnetic ground state among collinear orders", "method": {"name": "r²SCAN", "program": "dft", "known_error": "On metals with no moment on V to Ni or in an f shell in our tests, it told rightly whether a magnet has a net moment or is an antiferromagnet in 4 of 7, gave moments to 7 of 18 that have no magnetic order, and made weak magnets' moments several times too large. Its competing phases and elements may have used any of our builds. Put on one zero, their energies agreed within 0.13 meV per atom in nine of ten, but about one magnetic run in fifty ended in another state."}, "notes": ["The moments are spins alone, and a site's is that within a sphere whose radius is about 0.4 of its atom's shortest bond.", "A label such as Y1 counts that element's sites, in the structure's order.", "r²SCAN can give a metal moments that are too large, or that the real one lacks, and can choose the wrong order."], "caution": "Some of these results are doubtful; see the notes after them.", "values": {"magnetic_order": "ferromagnetic", "kind_of_order_is_decided_in_this_method": true, "net_moment_μB_per_formula_unit": 0.6, "magnetisation_T": 0.061, "site_moments_μB": {"Y1": 0.13, "Ni": 0.05}, "spin_polarisation_at_fermi_level_percent": -3, "list_of_orders": [{"order": "parallel spins", "energy_meV_per_magnetic_atom": 0}, {"order": "no moments", "energy_meV_per_magnetic_atom": 25}]}, "structure": {"cell": {"a": 4.246, "b": 14.359, "c": 3.754}, "sites": [["Y", "2a", 0, 0, 0], ["Y", "4j", 0, 0.3461, 0.5], ["Ni", "4i", 0, 0.1996, 0]], "relaxed_in": "r²SCAN", "starting_structure": "a calculated one from the Alexandria database"}, "ground_state": {"method": "r²SCAN", "program": "dft", "energy_above_hull_meV_per_atom": 32}, "notes_on_the_results": {"notes": ["By their coarse meshes of k-points, the list's energies can be several meV off.", "The polarisation is averaged over about 0.1 eV, and is negative since it favours the minority spin.", "Another structure of this formula, a measured one (COD 2106470) in space group P4_12_12, lies 30 meV per atom below the crystal.", "This is the lowest state found from seven collinear starts. The list's distances and energies, per magnetic atom, are from rougher runs with fewer k-points, on the structure relaxed from parallel spins. With the two compared states relaxed and with the full k-points, the best other state lies 19.7 meV per magnetic atom higher. Most of the moment lies outside the spheres of the atoms that count as magnetic, so these energies aren't couplings between those atoms' spins. The atoms that count as magnetic here are 1/3 of the Y."]}}